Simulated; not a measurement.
{"formula": "Sr2Ni(SeO3)3", "space_group": "P-1", "property": "band gap and magnetic moments under pressure", "method": {"name": "r²SCAN+U (U = 2.4 eV on Ni), from cells of slightly less and more volume with the shape and atoms relaxed, at 0 K", "program": "dft", "known_error": "In our tests of r²SCAN on nine mostly stiff crystals without moments, the gap's dE/d ln V was on average 1.0 eV from the measured one and its dE/dP 7 meV per GPa, though a soft crystal's error per GPa can be many times that, and those tests say nothing of a magnet's slopes."}, "notes": ["The remaining notes are on the crystal's structure and ground state.", "In our tests on oxides of divalent Mn or Ni, the gap in r²SCAN with a U was mostly too narrow, by up to 1.8 eV.", "r²SCAN+U can choose the wrong magnetic order, or give one to a crystal that really has none."], "caution": "Some of these results are doubtful; see the notes after them.", "values": {"gap_slope_with_pressure_meV_per_GPa": -11.2, "gap_slope_with_log_volume_eV": 0.54, "least_direct_gap_slope_with_log_volume_eV": 0.4, "log_moment_slope_with_log_volume": -0.01, "hydrostatic_bulk_modulus_GPa": 48.3}, "structure": {"cell": {"a": 7.305, "b": 7.622, "c": 8.732, "alpha": 103.06, "beta": 105.59, "gamma": 95.25}, "sites": [["Sr", "2i", 0.1264, 0.4826, 0.3049], ["Sr", "2i", 0.2556, 0.9148, 0.1107], ["Ni", "2i", 0.4046, 0.6648, 0.7468], ["Se", "2i", 0.1375, 0.9165, 0.7043], ["Se", "2i", 0.2666, 0.3625, 0.9117], ["Se", "2i", 0.4042, 0.2128, 0.5448], ["O", "2i", 0.0091, 0.1239, 0.1815], ["O", "2i", 0.026, 0.2949, 0.854], ["O", "2i", 0.135, 0.6979, 0.5973], ["O", "2i", 0.2697, 0.589, 0.9097], ["O", "2i", 0.328, 0.3612, 0.1139], ["O", "2i", 0.3352, 0.4229, 0.5731], ["O", "2i", 0.3573, 0.9443, 0.849], ["O", "2i", 0.3709, 0.7503, 0.3266], ["O", "2i", 0.4372, 0.187, 0.3566]], "relaxed_in": "r²SCAN+U (U = 2.4 eV on Ni)", "starting_structure": "a calculated one from the Materials Project"}, "ground_state": {"method": "r²SCAN+U", "program": "dft", "energy_above_hull_meV_per_atom": 0, "band_gap_eV": 3.61, "magnetic_order": "antiferromagnetic"}, "notes_on_the_results": {"notes": ["With 2% less and more volume (steps of 0.02 in ln V), and the shape and atoms relaxed, in the same magnetic order, the pressure changes by +1.02 and −0.92 GPa, which is a bulk modulus of 48.3 GPa. Each 1% of volume changes a by 0.32%, b by 0.43% and c by 0.29%, and the angles too.", "The r²SCAN+U gap changes by −12 meV when squeezed and by +10 meV when stretched, so dE/d ln V is 0.54 eV and dE/dP is −11.2 meV per GPa.", "The least direct gap changes by −10 meV when squeezed and by +6 meV when stretched, so its dE/d ln V is 0.40 eV and its dE/dP is −8.2 meV per GPa.", "The integral of the spin density's size, which is 0.14 μB per atom, changes by +0.02% when squeezed and by −0.02% when stretched, so d ln m/d ln V is −0.01.", "A slope of under 1 eV in the volume is within the method's error, so even its sign is unsure."]}, "run_times": {"this_property": ["r²SCAN+U relaxation in a fixed cell, 9 runs (60 atoms, 60 k-points, spin-polarised): from 3.0 min (2 steps) to 8.1 min (6 steps) on 16 vCPUs (AMD EPYC), summing to 49 min.", "r²SCAN+U single point with band energies, 3 runs (60 atoms, 60 k-points, bands at 54 k-points, spin-polarised): 3.0 to 3.7 min each on 16 vCPUs (AMD EPYC), summing to 9.9 min.", "Together these used 16 vCPU-hours."]}}